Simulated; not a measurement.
{"formula": "Cu2CoSnSe4", "space_group": "I-42m", "property": "dielectric response", "method": {"name": "r²SCAN finite displacements for the vibrations and the Born charges, by forces and Berry phases, and PBEsol+U (U = 3.32 eV on Co) perturbation theory for the electronic permittivity, at 0 K, in its magnetic order and averaged over that order's domains", "program": "dft", "known_error": "In our tests on magnetic insulators, nearly all with a U, PBEsol's electronic permittivity on its own structures was typically 17% above the measured one (17 crystals, whose mean errors ran from 5 to 40%), and in CrN, where it stood in as it does here, both permittivities were about 35% above those of one measured film."}, "notes": ["The values leave out spin–orbit coupling.", "The remaining notes are on the crystal's structure and ground state.", "r²SCAN can choose the wrong magnetic order, or give one to a crystal that really has none."], "caution": "Some of these results are doubtful; see the notes after them.", "values": {"static_permittivity": null, "electronic_permittivity": null, "ionic_permittivity": null, "refractive_index": null, "principal_refractive_indices": null, "birefringence": null, "reflectance_below_the_gap": null, "electronic_polarisability_Å3_per_formula_unit": null, "static_permittivity_tensor": null, "electronic_permittivity_tensor": null, "born_charges_e": null, "infrared_active_frequencies_cm-1": null, "permittivity_that_each_adds": null, "other_optical_frequencies_cm-1": null, "highest_polar_longitudinal_frequency_cm-1": null}, "structure": {"cell": {"a": 5.667, "c": 11.283}, "sites": [["Cu", "4d", 0, 0.5, 0.25], ["Co", "2a", 0, 0, 0], ["Sn", "2b", 0, 0, 0.5], ["Se", "8i", 0.2359, 0.2359, 0.1328]], "relaxed_in": "r²SCAN", "starting_structure": "a measured one from the Crystallography Open Database"}, "ground_state": {"method": "r²SCAN", "program": "dft", "energy_above_hull_meV_per_atom": 0, "magnetic_order": "antiferromagnetic"}, "notes_on_the_results": {"notes": ["Perturbation theory here doesn't take r²SCAN with spin, so the electronic permittivity is PBEsol+U's, on the same structure. HSE06 gave no electronic permittivity. The response to a field didn't converge with the k-points of our usual mesh, and no finer one was run. So PBEsol stood in for HSE06, with a U of 3.32 eV on Co. In our tests PBEsol+U's value was 8 to 34% above HSE06's in seven magnets, and 81% in one with a narrow gap, so it doesn't compare well with another crystal's in HSE06.", "The numbers that follow are only as calculated, and are too unsure to count as results. In PBEsol+U the gap is only 0.07 eV, under our limit of 0.1 eV, below which the response to a field may not be converged. The response to a field didn't converge with the k-points. The DFT code puts the error of ε∞ at 1.8.", "Electronic permittivity ε∞, with the ions held: 17.97 in the plane of a and b and 19.75 along c, with a mean of 18.57. Well below the gap and above the vibrations, the mean gives a refractive index of 4.309, and the birefringence is 0.205, with the higher index for a field along c.", "Born charges in e, as means over directions: Cu +0.82, Co +1.23 (principal values +0.91, +1.38 and +1.38), Sn +2.94 (principal values +2.54, +3.14 and +3.14), Se −1.45 (principal values −2.27, −1.19 and −0.89).", "Static permittivity, with the ions free and the cell held: 20.0 in the plane of a and b and 20.9 along c, with a mean of 20.3. Of the 1.72 that the ions add to the mean permittivity, 0.77 comes from the vibration at 220 cm⁻¹ (kinetic energy 50% Se and 42% Co), 0.20 from that at 190 cm⁻¹ (54% Se and 45% Cu) and 0.14 from that at 89 cm⁻¹ (39% Se, 36% Cu, 13% Co and 12% Sn). The polar vibrations' mean frequency, weighted by what each adds and taken over inverse squares, is 162 cm⁻¹.", "Optical vibrations at Γ, without the longitudinal shift, in cm⁻¹: 65* (×2), 72, 89* (×2), 90*, 150*, 157* (×2), 168, 172, 188, 190* (×2), 204, 215* (×2), 220* (×2), 222*, 245*. Those marked * are infrared-active. The lowest optical vibration's kinetic energy is 38% Se, 34% Cu and 20% Sn, and the highest one's 62% Co and 35% Se. With the field that a long polar wave brings, the highest frequency in any direction is 247 cm⁻¹.", "A comparison in PBEsol, with a U of 3.32 eV on Co, on the crystal relaxed again, gave no result. In PBEsol+U the gap is only 0.08 eV, under our limit of 0.1 eV, below which the response to a field may not be converged. That relaxation, and any run in PBEsol with phonons or Berry phases, count in this record's times, but not in its values.", "The remaining notes are on the crystal's structure and ground state.", "Without a U, the gap in r²SCAN of a compound with moments on an open d shell can be several times too narrow."]}, "run_times": {"this_property": ["r²SCAN finite-difference Γ-point phonons with their ground state (16 atoms, 120 k-points, spin-polarised): 55 min on 16 vCPUs (AMD EPYC).", "r²SCAN single point with Berry-phase polarisation, 25 runs (16 atoms, 7×7×7 k-mesh, spin-polarised): 6.5 to 16 min each on 16 vCPUs (AMD EPYC), summing to 5.3 h.", "HSE06 single point (16 atoms, 24 k-points, spin-polarised): 1.8 min on 16 vCPUs (AMD EPYC).", "HSE06 DFPT permittivity and Born charges with their ground state (16 atoms, 24 k-points, spin-polarised): 1.7 h on 32 vCPUs (AMD EPYC).", "PBEsol+U single point, 6 runs (16 atoms, spin-polarised): from 11 s (25 k-points, light settings) to 24 s (30 k-points) on 4 vCPUs (AMD EPYC), summing to 1.7 min.", "PBEsol+U single point, 2 runs (16 atoms, 288 k-points, spin-polarised): 32 to 34 s each on 16 vCPUs (AMD EPYC).", "PBEsol+U search for the lowest filling of the orbitals, 3 runs (16 atoms, spin-polarised, light settings): from 10 s to 66 s (both of those: 15 k-points) on 4 vCPUs (AMD EPYC), summing to 95 s.", "PBEsol+U single point with band energies, 4 runs (16 atoms, 288 k-points, spin-polarised): from 51 s (bands at 21 k-points) to 1.7 min (bands at 184 k-points) on 16 vCPUs (AMD EPYC), summing to 5.0 min.", "PBEsol+U DFPT permittivity and Born charges with their ground state, 2 runs (16 atoms, spin-polarised): 46 min (120 k-points) and 5.8 h (480 k-points) on 32 vCPUs (Intel Xeon).", "PBEsol+U relaxation (16 atoms, 120 k-points, spin-polarised, 5 steps): 43 s on 16 vCPUs (AMD EPYC).", "Together these used 368 vCPU-hours."]}}